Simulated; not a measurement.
{"formula": "Si", "space_group": "Fd-3m", "property": "a dopant's or impurity's charge states, levels and formation energy", "of": {"defect": "K on Si's site"}, "series": ["Guests on Si's site in Si (Fd-3m)", "K on Si's site in different crystals"], "results": {"r²SCAN": {"method": {"name": "r²SCAN supercell at one k-point, searched from several starting structures in PBEsol, corrected for its size, and set against HSE06's band edges, with the energies of the states that are stable or nearly so from a larger supercell of 128 atoms at four k-points", "program": "VASP 6.6.1 for the supercells and the alignment of the band edges, and our DFT code for the host's permittivities, gap in HSE06 and competing phases, with our own scripts for the search, the relaxations and the size correction", "known_error": "As it's run here, against 16 measured levels of s and p elements on a site (12 in Si or Ge), this method was 0.09 eV off on average, or 7% of the gap (34% at worst), where guessing mid-gap is 31% off. That passed our mark. It gave no value for 2 more. The tests of the method as it's run here weren't blind: the calculation, and our rules for which values count, were refined after results on those cases had been seen, though nothing was fitted to them. Formation energies were checked only for 8 interstitial 3d metals in Si, and were 0.43 eV (16%) from measured ones on average, and mostly too low.", "formation_energies": "They are VASP's, all lowered by 0.03 eV, which is our DFT code's difference from it on single points at a charge of 0, each with its own elements. That is because VASP's PAW files here are lighter."}, "values": {"host_band_gap_in_HSE06_eV": 1.14, "stable_charges": [1, 0, -1], "further_charges_may_be_stable": true, "transition_levels": [{"charges": "+1/0", "above_valence_band_eV": 0.57, "below_conduction_band_eV": 0.57}, {"charges": "0/-1", "above_valence_band_eV": 0.96, "below_conduction_band_eV": 0.18}], "formation_energy_with_fermi_level_at_valence_band_top_eV": {"+1": 4.43, "0": 5.0, "-1": 5.96, "-2": 7.47, "-3": 9.19}, "formation_energy_with_fermi_level_in_mid_gap_eV": 5.0, "growth_for_these_energies": {"favours_the_defect": "most", "chemical_potentials_from_elements_at_0_K_eV": {"K": -0.28, "Si": 0.0}, "in_equilibrium_with": ["solid KSi from the Materials Project"]}, "unpaired_electrons": {"+1": null, "0": 1, "-1": 0}, "capture_of_a_carrier": {"check_of_the_relaxation_energy": {"method": "r²SCAN in VASP, on its own structures, corrected for each cell's size", "in_the_first_supercell_at_one_k_point_eV": 0.13, "in_128_atoms_with_four_k_points_eV": 0.11}, "charge_before": 1, "captures": "electron", "zero_phonon_line_eV": 0.57, "relaxation_energy_eV": 0.13, "mean_phonon_energy_meV": 28, "huang_rhys_factor": null, "classical_barrier_to_nonradiative_capture_eV": 0.4, "emission_peak_if_radiative_eV": 0.45, "emission_width_at_300_K_eV": 0.2}}, "bader_charges": {"method": "Bader's partition of r²SCAN's density in our DFT code, on VASP's structures and spins, in units of e. They are usually much smaller than formal charges.", "doubt": "For this defect, or for many in silicon, our DFT code warned of the partition, or left some electrons in basins without a nucleus. So all these charges may be far off.", "by_the_cell's_charge": {"+2": {"guest": 0.74, "atom_that_it_replaces": 0.0, "nearest_neighbours": [{"element": "Si", "count": 6, "mean_charge": -0.4, "in_the_perfect_crystal": 0.0}]}, "+1": {"guest": 0.72, "atom_that_it_replaces": 0.0, "nearest_neighbours": [{"element": "Si", "count": 7, "mean_charge": -0.29, "in_the_perfect_crystal": 0.0}]}, "0": {"guest": 0.67, "atom_that_it_replaces": 0.0, "nearest_neighbours": [{"element": "Si", "count": 10, "mean_charge": -0.12, "in_the_perfect_crystal": 0.0}]}, "−1": {"guest": 0.65, "atom_that_it_replaces": 0.0, "nearest_neighbours": [{"element": "Si", "count": 10, "mean_charge": -0.12, "in_the_perfect_crystal": 0.0}]}}}, "second_code": {"method": "Our DFT code repeated the stable states in r²SCAN as single points on VASP's structures and spins, with its own PAW files and its own energies of the elements. It then searched each for a lower electronic state, with the spin free and the atoms held. The structures, the band edges, any change in a larger supercell and any hydrogen-like estimate are taken from the first calculation, so those aren't checked.", "levels_above_valence_band": {"(+1/0)": {"VASP_eV": 0.57, "dft_eV": 0.55, "difference_as_percent_of_the_gap": -1.8}, "(0/−1)": {"VASP_eV": 0.96, "dft_eV": 0.95, "difference_as_percent_of_the_gap": -1.0}}, "formation_energy_from_the_elements_in_mid_gap": {"VASP_eV": 4.74, "dft_eV": 4.72, "difference_as_percent": -0.5}, "search_by_charge": {"+2": "It found no state more than 0.05 eV lower.", "+1": "It found no state more than 0.05 eV lower.", "0": "It found no state more than 0.05 eV lower.", "−1": "It found no state more than 0.05 eV lower."}}, "g0w0": {"method": "Our DFT code ran G₀W₀ from r²SCAN, without spin–orbit coupling, on the host's own cell, with a k-mesh of 5×5×5, and on the defect's closed shells, with the supercell's 54 sites and one k-point. A closed shell's quasiparticle gives the level with the atoms held, and our own code corrects that for the cell's size, taking its charge as a point. VASP's energy of the relaxation that follows is added where an electron leaves, and subtracted where one arrives. A level that takes several electrons at once is the mean of its steps. These levels weren't converged in the cell's size or checked against measurements, and a d or f level can depend strongly on the functional from which G₀W₀ starts.", "host's_gap_eV": 1.29, "levels": {"(+1/0)": {"r²SCAN's_level_as_percent_of_HSE06's_gap": 50, "G₀W₀'s_level_above_its_valence_band_eV": 0.62, "as_percent_of_its_gap": 48, "steps": [{"from_charge": 1, "to_charge": 0, "G₀W₀'s_level_with_the_atoms_held_eV": 0.84, "r²SCAN's_relaxation_energy_eV": 0.12, "further_fall_to_the_orientation_as_found_eV": 0.07, "note": "That relaxation is to the final state as relaxed again from its copy nearest the initial structure. The further fall is probably an artefact of this supercell and its k-point. It enters the level as a relaxation does, since the larger supercell's change counts from the orientation as found.", "change_in_a_larger_supercell_eV": -0.02}]}, "(0/−1)": {"r²SCAN's_level_as_percent_of_HSE06's_gap": 84, "G₀W₀'s_level_above_its_valence_band_eV": 1.07, "as_percent_of_its_gap": 83, "steps": [{"from_charge": -1, "to_charge": 0, "G₀W₀'s_level_with_the_atoms_held_eV": 0.9, "r²SCAN's_relaxation_energy_eV": 0.08, "change_in_a_larger_supercell_eV": 0.1}]}}}}, "HSE06": {"method": {"name": "HSE06 supercell at one k-point, with the atoms relaxed from where r²SCAN left them after a search in PBEsol, and corrected for its size, with r²SCAN's changes of energy in a larger supercell of 128 atoms at four k-points", "program": "Our DFT code, after the semilocal runs in VASP 6.6.1, with our own scripts for the search, the relaxations and the size correction", "known_error": "As it's run here, against 18 measured levels of s and p elements on a site (13 in Si or Ge), this method was 0.08 eV off on average, or 9% of the gap (36% at worst), and mostly too high, where guessing mid-gap is 32% off. That passed our mark. The tests of the method as it's run here weren't blind: the calculation, and our rules for which values count, were refined after results on those cases had been seen, though nothing was fitted to them."}, "values": {"host_band_gap_eV": 1.14, "stable_charges": [1, 0, -1], "further_charges_may_be_stable": true, "transition_levels": [{"charges": "+1/0", "above_valence_band_eV": 0.46, "below_conduction_band_eV": 0.68}, {"charges": "0/-1", "above_valence_band_eV": 0.89, "below_conduction_band_eV": 0.25}], "capture_of_a_carrier": {"check_of_the_relaxation_energy": {"method": "r²SCAN in VASP, on its own structures, corrected for each cell's size", "in_the_first_supercell_at_one_k_point_eV": 0.13, "in_128_atoms_with_four_k_points_eV": 0.11}, "charge_before": 1, "captures": "electron", "zero_phonon_line_eV": 0.68, "relaxation_energy_eV": 0.17, "mean_phonon_energy_meV": 30, "huang_rhys_factor": null, "classical_barrier_to_nonradiative_capture_eV": 0.4, "emission_peak_if_radiative_eV": 0.52, "emission_width_at_300_K_eV": 0.23}}, "second_code": {"method": "For a random sample, VASP repeated this study in HSE06 with its own PAW files, from the same structures of r²SCAN's, which it relaxed. It shares the host's gap, the step from the supercell's k-point to the valence-band top, the permittivity and r²SCAN's changes in a larger supercell. It tried only the spins that r²SCAN had, and made no search for a lower state.", "levels_above_valence_band": {"(+1/0)": {"dft_eV": 0.46, "VASP_eV": 0.49, "difference_as_percent_of_the_gap": 2.6}, "(0/−1)": {"dft_eV": 0.89, "VASP_eV": 0.91, "difference_as_percent_of_the_gap": 1.4}}, "formation_energy_from_the_elements_in_mid_gap": {"dft_eV": 5.1, "VASP_eV": 5.1, "difference_as_percent": 0.0}}}, "DD-RSH-CAM": {"method": {"name": "DD-RSH-CAM supercell at one k-point, with the atoms relaxed from where r²SCAN left them after a search in PBEsol, and corrected for its size, with r²SCAN's changes of energy in a larger supercell of 128 atoms at four k-points", "program": "Our DFT code, after the semilocal runs in VASP 6.6.1, with our own scripts for the search, the relaxations and the size correction", "known_error": "As it's run here, against 16 measured levels of s and p elements on a site (13 in Si or Ge), this method was 0.10 eV off on average, or 10% of the gap (42% at worst), and mostly too high, where guessing mid-gap is 31% off. That passed our mark. It gave no value for 2 more. The tests of the method as it's run here weren't blind: the calculation, and our rules for which values count, were refined after results on those cases had been seen, though nothing was fitted to them."}, "values": {"host_band_gap_eV": 1.09, "stable_charges": [1, 0, -1], "further_charges_may_be_stable": true, "transition_levels": [{"charges": "+1/0", "above_valence_band_eV": 0.48, "below_conduction_band_eV": 0.6}, {"charges": "0/-1", "above_valence_band_eV": 0.85, "below_conduction_band_eV": 0.24}], "capture_of_a_carrier": {"check_of_the_relaxation_energy": {"method": "r²SCAN in VASP, on its own structures, corrected for each cell's size", "in_the_first_supercell_at_one_k_point_eV": 0.13, "in_128_atoms_with_four_k_points_eV": 0.11}, "charge_before": 1, "captures": "electron", "zero_phonon_line_eV": 0.6, "relaxation_energy_eV": 0.14, "mean_phonon_energy_meV": 30, "huang_rhys_factor": null, "classical_barrier_to_nonradiative_capture_eV": 0.37, "emission_peak_if_radiative_eV": 0.46, "emission_width_at_300_K_eV": 0.21}}, "second_code": {"method": "For a random sample, VASP repeated this study in DD-RSH-CAM with its own PAW files, from the same structures of r²SCAN's, which it relaxed. It shares the host's gap, the step from the supercell's k-point to the valence-band top, the permittivity and r²SCAN's changes in a larger supercell. It tried only the spins that r²SCAN had, and made no search for a lower state.", "levels_above_valence_band": {"(+1/0)": {"dft_eV": 0.48, "VASP_eV": 0.53, "difference_as_percent_of_the_gap": 4.0}, "(0/−1)": {"dft_eV": 0.85, "VASP_eV": 0.88, "difference_as_percent_of_the_gap": 2.9}}}}}, "formation_energy_from_the_elements_in_mid_gap": {"about": "The guest comes from its element at 0 K, and any atom that it replaces returns to its own, so no compound limits their chemical potentials. The Fermi level is in the middle of HSE06's gap, and each method has its own lowest charge there. The elements have r²SCAN's structures and magnetic orders in each method, but for weak moments and moves worth under 0.05 eV, and any change that r²SCAN found in a larger supercell is added in each. Unless it's noted otherwise, the r²SCAN and rev-vdW-DF2 values are VASP's, shifted by our DFT code's difference from it on single points in r²SCAN. The HSE06 value comes from the same code and supercells as its levels, with no dispersion forces. The rev-vdW-DF2 value comes from single points in VASP on r²SCAN's structures and spins, at each charge within 0.5 eV of the lowest in r²SCAN. HSE06's and rev-vdW-DF2's formation energies haven't been checked against measurements.", "r²SCAN": {"program": "VASP, shifted towards our DFT code", "charge": 0, "energy_eV": 4.72}, "HSE06": {"program": "our DFT code", "charge": 0, "energy_eV": 5.1, "by_charge_with_fermi_level_at_valence_band_top_eV": {"+1": 4.64, "0": 5.1, "−1": 5.99}}, "rev-vdW-DF2": {"program": "VASP, shifted towards our DFT code", "charge": 0, "energy_eV": 4.25}, "agreement": {"on_the_sign": "they agree", "spread_eV": 0.85, "spread_as_percent_of_the_mean_size": 18}}, "explaining_quantities": {"about": "These are for the first supercell, and the charges that came out stable, except those whose energy is only an estimate. Each functional relaxes from the last one's structure, and stops once it's predicted to gain under 8 meV more (16 in r²SCAN, after its first step), so distances may be a few hundredths of an Å off its own minimum, or still the last one's. One k-point can split bonds that should be equal, by as much as 6% for a soft centre in a narrow gap, and so a splitting of that size doesn't show a real distortion. A guest's move off its site may be false too. Orbitals are Kohn–Sham ones at the supercell's one k-point, which misses the band edges, and count from that functional's own valence-band top with no correction for the cell's charge, so they aren't transition levels. The nearest atoms needn't all be bonded.", "host_band_edges_on_r²SCAN's_structure_with_the_mean_potentials_aligned": {"r²SCAN": {"valence_band_top_eV": 0.0, "conduction_band_bottom_eV": 0.79}, "HSE06": {"valence_band_top_eV": -0.26, "conduction_band_bottom_eV": 0.88}}, "host_static_permittivity_in_r²SCAN_principal_values": [11.7, 11.7, 11.7], "r²SCAN": {"moments_and_shares": "within VASP's atomic spheres", "nearest_atoms_of_the_replaced_atom_Å": {"Si": [2.35, 2.35, 2.36, 2.36]}, "by_charge": {"+2": {"is_settled": false, "nearest_atoms_Å": {"Si": [2.97, 3.02, 3.08, 3.08, 3.49, 3.51, 3.68, 3.7]}, "guest_off_its_site_Å": 0.5, "largest_move_of_a_host_atom_Å": 1.03, "the_cell's_moment_μB": 1, "moment_on_the_guest_μB": 0.02, "highest_filled_orbital": {"eV": 0.02, "percent_on_the_guest": 6}, "lowest_empty_orbital": {"eV": 0.61, "percent_on_the_guest": 6}}, "+1": {"is_settled": false, "nearest_atoms_Å": {"Si": [2.99, 3.03, 3.08, 3.13, 3.27, 3.39, 3.45, 3.71]}, "guest_off_its_site_Å": 0.76, "largest_move_of_a_host_atom_Å": 1.34, "the_cell's_moment_μB": 0, "highest_filled_orbital": {"eV": 0.2, "percent_on_the_guest": 5}, "lowest_empty_orbital": {"eV": 0.7, "percent_on_the_guest": 6}}, "0": {"nearest_atoms_Å": {"Si": [2.77, 2.8, 3.06, 3.07, 3.13, 3.15, 3.29, 3.3, 3.35, 3.37]}, "largest_move_of_a_host_atom_Å": 1.16, "the_cell's_moment_μB": 1, "moment_on_the_guest_μB": 0.02, "highest_filled_orbital": {"eV": 0.21, "percent_on_the_guest": 6}, "lowest_empty_orbital": {"eV": 0.63, "percent_on_the_guest": 5}}, "-1": {"nearest_atoms_Å": {"Si": [2.77, 2.81, 3.01, 3.02, 3.09, 3.12, 3.29, 3.32, 3.32, 3.35]}, "guest_off_its_site_Å": 1.31, "largest_move_of_a_host_atom_Å": 1.22, "the_cell's_moment_μB": 0, "highest_filled_orbital": {"eV": 0.4, "percent_on_the_guest": 5}, "lowest_empty_orbital": {"eV": 1.01, "percent_on_the_guest": 6}}}}, "HSE06": {"moments_and_shares": "Hirshfeld's and Voronoi's, in our DFT code", "nearest_atoms_of_the_replaced_atom_Å": {"Si": [2.35, 2.35, 2.36, 2.36]}, "by_charge": {"+2": {"is_settled": false, "nearest_atoms_Å": {"Si": [2.96, 3.03, 3.08, 3.08, 3.51, 3.53]}, "guest_off_its_site_Å": 0.48, "largest_move_of_a_host_atom_Å": 1.02, "the_cell's_moment_μB": 1, "moment_on_the_guest_μB": 0.03, "highest_filled_orbital": {"eV": 0.16, "percent_on_the_guest": 4}, "lowest_empty_orbital": {"eV": 0.98, "percent_on_the_guest": 3}}, "+1": {"nearest_atoms_Å": {"Si": [2.98, 3.04, 3.09, 3.14, 3.27, 3.4, 3.46, 3.72]}, "guest_off_its_site_Å": 0.75, "largest_move_of_a_host_atom_Å": 1.32, "the_cell's_moment_μB": 0, "highest_filled_orbital": {"eV": 0.32, "percent_on_the_guest": 3}, "lowest_empty_orbital": {"eV": 1.07, "percent_on_the_guest": 5}}, "0": {"nearest_atoms_Å": {"Si": [2.77, 2.8, 3.03, 3.04, 3.14, 3.15, 3.29, 3.3, 3.36, 3.38]}, "largest_move_of_a_host_atom_Å": 1.14, "the_cell's_moment_μB": 1, "moment_on_the_guest_μB": 0.05, "highest_filled_orbital": {"eV": 0.25, "percent_on_the_guest": 4}, "lowest_empty_orbital": {"eV": 0.88, "percent_on_the_guest": 4}}, "-1": {"nearest_atoms_Å": {"Si": [2.77, 2.81, 3.0, 3.0, 3.1, 3.12, 3.29, 3.32, 3.33, 3.35]}, "guest_off_its_site_Å": 1.29, "largest_move_of_a_host_atom_Å": 1.21, "the_cell's_moment_μB": 0, "highest_filled_orbital": {"eV": 0.42, "percent_on_the_guest": 4}, "lowest_empty_orbital": {"eV": 1.38, "percent_on_the_guest": 3}}}}, "DD-RSH-CAM": {"moments_and_shares": "Hirshfeld's and Voronoi's, in our DFT code", "nearest_atoms_of_the_replaced_atom_Å": {"Si": [2.35, 2.35, 2.36, 2.36]}, "by_charge": {"+2": {"is_settled": false, "nearest_atoms_Å": {"Si": [2.97, 3.03, 3.07, 3.08, 3.51, 3.52, 3.71]}, "guest_off_its_site_Å": 0.48, "largest_move_of_a_host_atom_Å": 1.03, "the_cell's_moment_μB": 1, "moment_on_the_guest_μB": 0.03, "highest_filled_orbital": {"eV": 0.12, "percent_on_the_guest": 3}, "lowest_empty_orbital": {"eV": 0.92, "percent_on_the_guest": 3}}, "+1": {"nearest_atoms_Å": {"Si": [2.99, 3.04, 3.08, 3.14, 3.27, 3.4, 3.45, 3.72]}, "guest_off_its_site_Å": 0.75, "largest_move_of_a_host_atom_Å": 1.33, "the_cell's_moment_μB": 0, "highest_filled_orbital": {"eV": 0.24, "percent_on_the_guest": 3}, "lowest_empty_orbital": {"eV": 1.08, "percent_on_the_guest": 5}}, "0": {"nearest_atoms_Å": {"Si": [2.78, 2.8, 3.03, 3.04, 3.14, 3.15, 3.29, 3.3, 3.35, 3.37]}, "largest_move_of_a_host_atom_Å": 1.14, "the_cell's_moment_μB": 1, "moment_on_the_guest_μB": 0.05, "highest_filled_orbital": {"eV": 0.24, "percent_on_the_guest": 4}, "lowest_empty_orbital": {"eV": 0.88, "percent_on_the_guest": 4}}, "-1": {"nearest_atoms_Å": {"Si": [2.77, 2.82, 3.0, 3.0, 3.09, 3.11, 3.29, 3.31, 3.32, 3.35]}, "guest_off_its_site_Å": 1.3, "largest_move_of_a_host_atom_Å": 1.22, "the_cell's_moment_μB": 0, "highest_filled_orbital": {"eV": 0.36, "percent_on_the_guest": 4}, "lowest_empty_orbital": {"eV": 1.36, "percent_on_the_guest": 3}}}}}, "structure": {"host": {"relaxed_in": "r²SCAN", "relaxed_by": "our DFT code", "origin_choice": 2, "cell": {"a": 5.444}, "sites": [["Si", "8a", 0.125, 0.125, 0.125]], "starting_structure": "a measured one from the Crystallography Open Database"}, "defect_in_r²SCAN": {"supercell_vectors_Å": [[8.167, -8.167, 0.0], [8.167, 0.0, 8.167], [0.0, -8.167, 8.167]], "the_16_nearest_atoms_from_the_guest_by_charge_Å": {"+2, not settled": [["Si", 1.79, 1.82, -1.51], ["Si", -1.94, -1.92, -1.3], ["Si", 1.42, -1.73, 2.11], ["Si", -1.74, 1.44, 2.09], ["Si", 2.61, -0.18, -2.31], ["Si", -0.21, 2.63, -2.31], ["Si", -0.11, -2.88, -2.29], ["Si", -2.9, -0.1, -2.3], ["Si", 2.59, 2.62, 0.5], ["Si", 2.57, -2.86, 0.44], ["Si", -2.88, 2.59, 0.44], ["Si", 2.57, -0.09, 3.2], ["Si", -2.9, -2.88, 0.53], ["Si", 1.2, -1.48, -3.66], ["Si", -0.11, 2.61, 3.2], ["Si", -1.51, 1.22, -3.67]], "+1, not settled": [["Si", 1.55, 1.67, -1.93], ["Si", 1.01, -2.12, 1.92], ["Si", -2.18, 1.09, 1.88], ["Si", -2.08, -1.97, -1.26], ["Si", 2.25, 2.36, 0.22], ["Si", 2.21, -0.49, -2.52], ["Si", -0.63, 2.3, -2.49], ["Si", 2.18, -0.42, 2.97], ["Si", -0.52, 2.28, 2.97], ["Si", 2.16, -3.19, 0.24], ["Si", 3.53, 0.91, 1.57], ["Si", -3.31, 2.27, 0.24], ["Si", 0.81, 3.63, 1.57], ["Si", -0.53, -3.16, -2.47], ["Si", 3.52, -1.81, -1.1], ["Si", -3.27, -0.43, -2.47]], "0": [["Si", 1.93, -1.96, 0.35], ["Si", -1.94, 1.92, 0.63], ["Si", 1.26, 0.99, -2.61], ["Si", -1.01, -1.27, -2.61], ["Si", 0.08, 2.72, 1.56], ["Si", -2.73, -0.11, 1.55], ["Si", 2.93, -0.17, 1.48], ["Si", 0.14, -2.95, 1.49], ["Si", 1.46, 1.19, 2.77], ["Si", -1.21, -1.48, 2.77], ["Si", -2.56, 2.54, -1.47], ["Si", 2.73, 2.46, -1.35], ["Si", -2.48, -2.75, -1.35], ["Si", 1.47, 3.9, 0.05], ["Si", 0.13, -0.15, 4.17], ["Si", -3.92, -1.49, 0.05]], "-1": [["Si", 1.92, -1.97, 0.27], ["Si", -1.96, 1.91, 0.65], ["Si", 1.28, 0.94, -2.56], ["Si", -0.98, -1.32, -2.54], ["Si", 0.11, 2.68, 1.54], ["Si", -2.72, -0.16, 1.53], ["Si", 2.94, -0.22, 1.46], ["Si", 1.48, 1.14, 2.74], ["Si", 0.16, -2.98, 1.45], ["Si", -1.19, -1.53, 2.74], ["Si", -2.53, 2.49, -1.49], ["Si", 2.76, 2.42, -1.39], ["Si", -2.47, -2.81, -1.39], ["Si", 1.5, 3.85, 0.03], ["Si", 0.15, -0.2, 4.15], ["Si", -3.9, -1.55, 0.03]]}}}, "notes": {"on all the methods": ["Charges from +3 to −3 were calculated, in a supercell of 54 atoms whose images lie 11.5 Å apart. There, at one mean-value k-point, away from Γ, VASP relaxed 100 defect structures with PBEsol, and then, with r²SCAN, the best at each charge that the defect held. A relaxation stops, often at its first step in the second functional, once it is predicted to gain under 4 meV more in the first or 8 meV in the second (16 after its first step), and that gain is counted. One that runs out of steps may have up to 50 meV left. The size correction (after Kumagai and Oba) uses a static permittivity of 11.7. Of the structures in PBEsol, 64 began from random distortions, at charges of +3, +2, +1, 0, −1 and −2. Where PBEsol left other forms near the best there, the lowest few were relaxed in r²SCAN too. Next, five in PBEsol began from the best structure of a nearby charge. Of the forms from PBEsol, the best with the guest on its site was also relaxed in r²SCAN, however high it lay, at +2. That stage lowered the first supercell's own state by 0.05 eV at +1. Since the first supercell's size can decide between close structures, nine more of them, at charges of +2, +1 and 0, were relaxed in r²SCAN in a larger one too. No clearly lower state came of that.", "At a charge of −1 the larger supercell changed the energy by far more than is usual, so the two cells may have relaxed to different structures, and the energies and levels there are less sure.", "Only the nearest neighbours are listed, so longer bonds may be left out.", "Every value leaves out spin–orbit coupling, which in r²SCAN narrows the host's gap by 0.02 eV (2%).", "The host was relaxed with its symmetry kept. On a coarser k-mesh that both codes took, VASP's gap with the supercell's PAW files differs from our DFT code's in HSE06 by +0.010 eV (+0.9%), and in DD-RSH-CAM by +0.034 eV (+3.1%).", "DD-RSH-CAM's share of exact exchange comes from the electronic permittivity in r²SCAN, and wasn't made self-consistent. Fitted to the screening in the random-phase approximation on r²SCAN's bands, its inverse range is 1.23 Å⁻¹.", "The search can still miss a lower structure. In 91 settled defects of a random sample, twelve further random starting structures at each charge that they held lowered the least energy at some Fermi level by over 0.1 eV in 11, in r²SCAN's first supercell. The median of those falls was 0.4 eV (17% of the gap), and the largest 1.9 eV. Counting unstable charges too, 27 of 424 states fell by over 0.1 eV. This record's values include no such further random structures.", "At a charge of +1, the search's last stage replaced its earlier state, for a gain of under 0.5 eV. That earlier state could still be the lower in a larger supercell or a hybrid.", "To scale any error here, 0.1 eV is 8.8% of this crystal's gap in HSE06. The tests and other runs of ours that the methods' notes cite mostly used earlier builds of the programs."], "on r²SCAN": ["Aligned by the mean electrostatic potential, HSE06's valence-band top lies 0.26 eV below r²SCAN's, and its conduction-band bottom 0.09 eV above r²SCAN's, whose gap is 0.79 eV with the supercell's settings. Unless it is said below, a deep level stays put while those edges move, so its depth changes by that edge's shift.", "With r²SCAN, VASP also relaxed the states that are stable or nearly so in a larger supercell, of 128 atoms whose images lie 15.4 Å apart, and corrected them likewise. That changed their energies by +0.53 eV at +3, +0.56 eV at +2, +0.43 eV at +1, +0.41 eV at 0 and +0.51 eV at −1. In that cell they and the perfect crystal were last relaxed with four k-points in place of one, which by itself changed their energies by up to 0.23 eV. The results include those changes, while the structures and the relaxation that follows a capture are the first cell's. Any other charge takes the change of the nearest one that was repeated. Counting from the valence-band top, the first cell alone gave (+2/+1) at 0.32 eV; (+1/0) at 0.59 eV; (0/−1) at 0.87 eV. Not all of that is settled. A still larger cell might move (+2/+1) and the formation energy by up to as much again, either way.", "At a charge of −1, it has 10 Si at 2.77 to 3.35 Å, where Si had 4 Si at 2.36 Å, and lies 1.3 Å off the site, and one Si atom has moved 1.2 Å away from the defect's site. At a charge of 0, with one unpaired electron and 48% of the atoms' spin on three Si, it has 10 Si at 2.77 to 3.37 Å, where Si had 4 Si at 2.36 Å, and lies 1.3 Å off the site, and one Si atom has moved 1.2 Å away from the defect's site. At a charge of +1, it has 7 Si at 2.99 to 3.45 Å, where Si had 4 Si at 2.36 Å, and lies 0.8 Å off the site, and one Si atom has moved 1.3 Å away from the defect's site. At a charge of +2, with one unpaired electron and 50% of the atoms' spin on two Si, it has 6 Si at 2.97 to 3.51 Å, where Si had 4 Si at 2.36 Å, and lies 0.5 Å off the site, and one Si atom has moved 1.0 Å away from the defect's site.", "At a charge of +1 the defect can capture an electron from the conduction-band bottom, which frees 0.57 eV. The atoms then move, by 5.1 amu^½ Å in mass-weighted distance, and give 0.13 eV to phonons, so the emission peaks at 0.45 eV. By the forces that set off that motion, the phonons' mean energy is 28 meV. That makes the band 0.14 eV wide at half its height in the cold, and 0.20 eV at 300 K. The two states' parabolas cross 0.40 eV up, which is the classical barrier to capture without light. Any error in HSE06's gap passes into these energies. The two charges' structures weren't found in matching places and orientations, and copies that are alike in the crystal can differ in energy in this supercell at its one k-point. So the final state was relaxed again from its copy nearest the initial structure, and ended 0.07 eV higher. The forces lead towards that copy, so the relaxation and distance above are to it. Stiff modes rule the phonons' mean energy, and far softer ones the atoms' motion, so that Huang–Rhys factor can't be trusted. In our tests of an earlier version of this method in GaN, emission peaks were 0.15 to 0.9 eV too low, or 4 to 26% of its gap.", "The spin isn't settled, since in the first supercell, with two unpaired electrons the charge of +1 lies only about 0.10 eV higher than with none.", "At a charge of +2 the last hole lies on the host, is repelled by the defect, and is bound by less than the valence-band top moves from r²SCAN to HSE06, so that charge isn't counted. Whether a charge more positive than +1 is stable isn't known, since that turns on an energy that this method can't give.", "These numbers aren't settled, and are only for information. With the Fermi level at the valence-band top, the formation energy came out at 4.39 eV at a charge of +3 and 4.25 eV at +2. Counted from the valence-band top, the runs put the level (+2/+1) at 0.19 eV.", "The supercell's shape and volume were held, and the strain around this K reaches its images, so the formation energies may be too high or too low.", "The chemical potentials rest on energies at 0 K in r²SCAN, by our DFT code, of the elements, the host and any competing phases, each relaxed within its symmetry and searched for lower magnetic states in small cells. Those phases were picked from lists of known and predicted crystals by earlier calculations and learned potentials' estimates, so one may have been missed. Unmeasured cells that seem to be only the host with a little of the guest weren't counted."], "on HSE06": ["Our DFT code then relaxed the perfect cell and nine of the defect's structures in HSE06, on the same lattice. The perfect cell's atoms hardly moved. The valence-band top is the perfect cell's highest level, moved by HSE06's step from its k-point to the true top, and the gap of 1.1 eV is HSE06's by our DFT code.", "A charge of +2 isn't counted, since in r²SCAN the last carrier at +2 lies on the host, and is repelled by the defect.", "At each structure's end our DFT code searched for a lower electronic state, with the net spin free. The atoms were held in that search, so it can miss a state that is lower only once they have moved. For the states that count it found none more than 0.03 eV lower.", "With r²SCAN, VASP also relaxed the states that are stable or nearly so in a larger supercell, of 128 atoms whose images lie 15.4 Å apart, and corrected them likewise. That changed their energies by +0.53 eV at +3, +0.56 eV at +2, +0.43 eV at +1, +0.41 eV at 0 and +0.51 eV at −1. In that cell they and the perfect crystal were last relaxed with four k-points in place of one, which by itself changed their energies by up to 0.23 eV. HSE06 wasn't run in that cell, and its energies at those charges are given the same changes. A still larger cell might move a level by up to as much again, either way. Any other charge takes the change of the nearest one that was repeated.", "As the Fermi level rises through the gap, the defect's charge seems to go from +2 to +1, then 0, then −1. (+2/+1) isn't settled, and came out 0.15 eV above the valence-band top and 0.99 eV below the conduction-band bottom. (+1/0) lies 0.46 eV above the valence-band top and 0.68 eV below the conduction-band bottom. (0/−1) lies 0.89 eV above the valence-band top and 0.25 eV below the conduction-band bottom.", "Counting from the valence-band top, the study from r²SCAN's energies, in the same gap, has (+2/+1) at 0.19 eV; (+1/0) at 0.57 eV; (0/−1) at 0.96 eV. Not all of that study's levels are settled.", "At a charge of −1, it has 10 Si at 2.77 to 3.35 Å, where Si had 4 Si at 2.36 Å, and lies 1.3 Å off the site, and one Si atom has moved 1.2 Å away from the defect's site. At a charge of 0, with one unpaired electron and 41% of the atoms' spin on three Si, it has 10 Si at 2.77 to 3.38 Å, where Si had 4 Si at 2.36 Å, and lies 1.3 Å off the site, and one Si atom has moved 1.1 Å away from the defect's site. At a charge of +1, it has 7 Si at 2.98 to 3.46 Å, where Si had 4 Si at 2.36 Å, and lies 0.7 Å off the site, and one Si atom has moved 1.3 Å away from the defect's site. At a charge of +2, with one unpaired electron and 39% of the atoms' spin on two Si, it has 6 Si at 2.96 to 3.53 Å, where Si had 4 Si at 2.36 Å, and lies 0.5 Å off the site, and one Si atom has moved 1.0 Å away from the defect's site.", "The defect's own relaxation in HSE06 gained 0.01 eV at +3, 0.01 eV at +2, 0.01 eV at +1, 0.01 eV at 0, 0.02 eV at −1, 0.01 eV at −2 and 0.01 eV at −3.", "At a charge of +1 the defect can capture an electron from the conduction-band bottom, which frees 0.68 eV. The atoms then move, by 5.6 amu^½ Å in mass-weighted distance, and give 0.17 eV to phonons, so the emission peaks at 0.52 eV. By the forces that set off that motion, the phonons' mean energy is 30 meV. That makes the band 0.17 eV wide at half its height in the cold, and 0.23 eV at 300 K. The two states' parabolas cross 0.40 eV up, which is the classical barrier to capture without light. Any error in HSE06's gap passes into these energies. The two charges' structures weren't found in matching places and orientations, and copies that are alike in the crystal can differ in energy in this supercell at its one k-point. So the final state was relaxed again from its copy nearest the initial structure, and ended 0.12 eV higher. The forces lead towards that copy, so the relaxation and distance above are to it. Stiff modes rule the phonons' mean energy, and far softer ones the atoms' motion, so that Huang–Rhys factor can't be trusted. This hybrid's light, as it's calculated here, wasn't checked against measurement.", "That near the valence-band top, and at so high a charge, (+2/+1) may not lie in the gap at all, given the error of the correction for the cell's size."], "on DD-RSH-CAM": ["Our DFT code then relaxed the perfect cell and nine of the defect's structures in DD-RSH-CAM, on the same lattice. The perfect cell's atoms hardly moved. The valence-band top is the perfect cell's highest level, moved by DD-RSH-CAM's step from its k-point to the true top, and the gap of 1.1 eV is DD-RSH-CAM's by our DFT code. DD-RSH-CAM's share of exact exchange falls from 100% at short range to 8% at long range, which is the inverse of the crystal's electronic permittivity, and is half way between at 0.4 Å.", "A charge of +2 isn't counted, since in r²SCAN the last carrier at +2 lies on the host, and is repelled by the defect.", "At each structure's end our DFT code searched for a lower electronic state, with the net spin free. The atoms were held in that search, so it can miss a state that is lower only once they have moved. For the states that count it found none more than 0.03 eV lower.", "With r²SCAN, VASP also relaxed the states that are stable or nearly so in a larger supercell, of 128 atoms whose images lie 15.4 Å apart, and corrected them likewise. That changed their energies by +0.53 eV at +3, +0.56 eV at +2, +0.43 eV at +1, +0.41 eV at 0 and +0.51 eV at −1. In that cell they and the perfect crystal were last relaxed with four k-points in place of one, which by itself changed their energies by up to 0.23 eV. DD-RSH-CAM wasn't run in that cell, and its energies at those charges are given the same changes. A still larger cell might move a level by up to as much again, either way. Any other charge takes the change of the nearest one that was repeated.", "As the Fermi level rises through the gap, the defect's charge seems to go from +2 to +1, then 0, then −1. (+2/+1) isn't settled, and came out 0.08 eV above the valence-band top and 1.01 eV below the conduction-band bottom. (+1/0) lies 0.48 eV above the valence-band top and 0.60 eV below the conduction-band bottom. (0/−1) lies 0.85 eV above the valence-band top and 0.24 eV below the conduction-band bottom.", "Counting from the valence-band top, the study from r²SCAN's energies, in HSE06's gap of 1.1 eV, has (+2/+1) at 0.19 eV; (+1/0) at 0.57 eV; (0/−1) at 0.96 eV. That puts (+2/+1) 0.96 eV, (+1/0) 0.57 eV and (0/−1) 0.18 eV below HSE06's conduction-band bottom. Not all of that study's levels are settled.", "At a charge of −1, it has 10 Si at 2.77 to 3.35 Å, where Si had 4 Si at 2.36 Å, and lies 1.3 Å off the site, and one Si atom has moved 1.2 Å away from the defect's site. At a charge of 0, with one unpaired electron and 40% of the atoms' spin on three Si, it has 10 Si at 2.78 to 3.37 Å, where Si had 4 Si at 2.36 Å, and lies 1.3 Å off the site, and one Si atom has moved 1.1 Å away from the defect's site. At a charge of +1, it has 7 Si at 2.99 to 3.45 Å, where Si had 4 Si at 2.36 Å, and lies 0.7 Å off the site, and one Si atom has moved 1.3 Å away from the defect's site. At a charge of +2, with one unpaired electron and 37% of the atoms' spin on two Si, it has 6 Si at 2.97 to 3.52 Å, where Si had 4 Si at 2.36 Å, and lies 0.5 Å off the site, and one Si atom has moved 1.0 Å away from the defect's site.", "The defect's own relaxation in DD-RSH-CAM gained 0.01 eV at +3, 0.01 eV at +2, 0.01 eV at +1, 0.02 eV at 0, 0.02 eV at −1, 0.01 eV at −2 and 0.01 eV at −3.", "At a charge of +1 the defect can capture an electron from the conduction-band bottom, which frees 0.60 eV. The atoms then move, by 5.6 amu^½ Å in mass-weighted distance, and give 0.14 eV to phonons, so the emission peaks at 0.46 eV. By the forces that set off that motion, the phonons' mean energy is 30 meV. That makes the band 0.15 eV wide at half its height in the cold, and 0.21 eV at 300 K. The two states' parabolas cross 0.37 eV up, which is the classical barrier to capture without light. Any error in DD-RSH-CAM's gap passes into these energies. The two charges' structures weren't found in matching places and orientations, and copies that are alike in the crystal can differ in energy in this supercell at its one k-point. So the final state was relaxed again from its copy nearest the initial structure, and ended 0.12 eV higher. The forces lead towards that copy, so the relaxation and distance above are to it. Stiff modes rule the phonons' mean energy, and far softer ones the atoms' motion, so that Huang–Rhys factor can't be trusted. This hybrid's light, as it's calculated here, wasn't checked against measurement.", "That near the valence-band top, and at so high a charge, (+2/+1) may not lie in the gap at all, given the error of the correction for the cell's size."]}, "run_times": ["HSE06 single point, with a search for lower states, in our DFT code, 2 runs (54 atoms): 11 to 15 s each on one H100.", "HSE06 relaxation, with a search for lower states, in our DFT code, 9 runs (54 atoms): 14 to 23 s each on one H200.", "HSE06 band edges of the host in our DFT code (2 atoms): 4 s on 16 vCPUs (AMD EPYC).", "HSE06 relaxation, with a search for lower states, in our DFT code (54 atoms): 20 s on one H100.", "DD-RSH-CAM single point, with a search for lower states, in our DFT code, 2 runs (54 atoms): 16 to 20 s each on one H100.", "DD-RSH-CAM relaxation, with a search for lower states, in our DFT code, 4 runs (54 atoms): 11 to 34 s each on one H100.", "DD-RSH-CAM band edges of the host in our DFT code (2 atoms): 5 s on 16 vCPUs (AMD EPYC).", "DD-RSH-CAM relaxation, with a search for lower states, in our DFT code, 6 runs (54 atoms): 20 to 28 s each on one H200.", "HSE06 relaxation, with a search for lower states, in our DFT code (54 atoms): 353 s on 8 vCPUs (Intel Xeon).", "DD-RSH-CAM relaxation, with a search for lower states, in our DFT code (54 atoms): 595 s on 8 vCPUs (Intel Xeon).", "HSE06 single point of a reference in our DFT code, 2 runs (1 to 2 atoms): 7 to 9 s each on 8 vCPUs (AMD EPYC).", "r²SCAN single point, with a search for lower states, in our DFT code, 5 runs (54 atoms): 30 to 89 s each on 8 vCPUs (AMD EPYC).", "r²SCAN single point of a reference in our DFT code, 2 runs (1 to 2 atoms): 3 to 4 s each on 8 vCPUs (AMD EPYC).", "G₀W₀ of the host in our DFT code (2 atoms): 4 s on 32 vCPUs (AMD EPYC).", "G₀W₀ of a doped supercell in our DFT code, 2 runs (54 atoms): 26 to 59 s each on 16 vCPUs (AMD EPYC)."]}